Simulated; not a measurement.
{"formula": "Rb2YbCdAs2", "space_group": "P-4m2", "property": "orbital make-up of the electronic states", "method": {"name": "r²SCAN+rVV10, with Löwdin's projections of the states", "program": "our DFT code", "known_error": "In our tests on 61 crystals, our DFT code and VASP agreed within 0.05 eV on a centre and 1 point on a share nine times in ten, but another choice of orbitals often changes a share by 10 to 60% of itself, and typically moves a centre by 0.1 eV, or by 0.3 for an early metal's d and 0.7 for a metal's p."}, "notes": ["Our DFT code projects the states on free atoms' orbitals, made orthogonal by Löwdin's method, and our own script averages over energy, so counts and shares are approximate.", "A shell's centre is the mean energy of the middle 80% of its filled states, over all its element's atoms, and its marks are the means around their 10% and 90% points. Its count includes its share of the bonds, so a formally empty shell has one too.", "In our tests against measurement (in arXiv:1505.05245 and arXiv:2007.11150), r²SCAN put the d states of Zn and Cd 1.6 to 3.2 eV too high.", "Energies are from the valence-band top, and states are counted down to −12 eV, or −17 for Rb 4p, Yb 5d, Cd 4d, As 4s and As 4p. A shell may have gaps between its marks, so its centre is a mean and needn't be a level. Weight in a distant band can pull a mark far out, and the centre too.", "The shares of the highest filled and the lowest empty state are means over any states that are degenerate with them. Those within 0.3 eV can differ, since a flatter band nearby can outweigh that state.", "The rest of the states lies in shells that aren't named, such as most elements' outer s, or in no orbital, as between the atoms. Most metals' empty p shells aren't projected on, so their neighbours' counts and shares take in part of that weight.", "The d shell of Yb is wide enough to take in part of the neighbours' states, so its weight in the filled states can be too high.", "These states are calculated without spin–orbit coupling, which would split Rb 4p and Yb 4f, and could mix or swap the make-up of the band edges.", "The remaining notes are on the crystal's structure and ground state.", "r²SCAN binds trivalent Yb too weakly, by about 0.6 eV for each Yb atom beyond its usual error, and divalent YbCl₂ by 0.4, in our tests against measurement.", "r²SCAN puts ytterbium's filled 4f states too high, so the real gap may be much wider than r²SCAN's.", "With spin–orbit coupling a gap in r²SCAN+rVV10 is usually too narrow, so it needn't be nearer the real one than the gap without."], "structure": {"cell": {"a": 4.741, "c": 8.159}, "sites": [["Rb", "2g", 0, 0.5, 0.3614], ["Yb", "1a", 0, 0, 0], ["Cd", "1b", 0.5, 0.5, 0], ["As", "2g", 0, 0.5, 0.8064]], "relaxed_in": "r²SCAN+rVV10", "starting_structure": "a calculated one from the Open Quantum Materials Database"}, "values": {"filled_shells": {"Rb 4p": {"electrons_per_atom": 6.0, "centre_eV": -13.14, "lower_mark_eV": -13.3, "upper_mark_eV": -13.0}, "Yb 5d": {"electrons_per_atom": 2.0, "centre_eV": null, "lower_mark_eV": null, "upper_mark_eV": -1.9}, "Yb 4f": {"electrons_per_atom": 13.8, "centre_eV": -0.08, "lower_mark_eV": -0.1, "upper_mark_eV": 0.0}, "Cd 4d": {"electrons_per_atom": 10.0, "centre_eV": -9.49, "lower_mark_eV": -9.9, "upper_mark_eV": -9.2}, "As 4s": {"electrons_per_atom": 1.6, "centre_eV": -10.8, "lower_mark_eV": -11.3, "upper_mark_eV": -8.1}, "As 4p": {"electrons_per_atom": 4.3, "centre_eV": -2.53, "lower_mark_eV": -4.3, "upper_mark_eV": -1.9}}, "shares_within_0.3_eV_of_the_valence_band_top_percent": {"Yb 4f": 98, "As 4p": 1, "the rest": 1}, "shares_within_0.3_eV_of_the_conduction_band_bottom_percent": {"Yb 4f": 43, "As 4p": 10, "As 4s": 10, "Yb 5d": 2, "the rest": 34}, "shares_of_the_highest_filled_state_percent": {"Yb 4f": 97, "As 4p": 2, "Yb 5d": 1}, "shares_of_the_lowest_empty_state_percent": {"Yb 4f": 73, "As 4s": 7, "As 4p": 1, "the rest": 18}}, "ground_state": {"method": "r²SCAN+rVV10", "program": "our DFT code", "energy_above_hull_meV_per_atom": 0, "magnetic_order": "none"}, "notes_on_the_results": {"notes": ["Part of Yb 5d lies far down, among the s bands, which pull its lower mark down to −11.3 eV, and can pull its centre too, which comes out at −4.36 eV, so neither is given as a value.", "The highest energy at which Rb 4p holds most of the states is −12.96 eV, and the next band begins 1.50 eV above that.", "The remaining notes are on the crystal's structure and ground state.", "Spin–orbit coupling takes the ground state's density of states at the Fermi level from 0.00 to 1.48 per eV per atom."]}, "run_times": {"this_property": ["Our DFT code, r²SCAN+rVV10 single point with density of states (6 atoms, 144 k-points, 1,008-point k-mesh for the density of states): 27 s on 16 vCPUs (Intel Xeon)."]}}